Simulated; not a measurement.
{"formula": "ScHf2Co4Si4", "space_group": "Immm", "property": "Bader charges", "method": {"name": "r²SCAN, with Bader's analysis of the density", "program": "our DFT code", "known_error": "In our tests on over 100 crystals, our DFT code's and VASP's mean charges of an element differed by 0.01 e in the median, and by about 0.3 e at most, in perchlorates, where our DFT code's match a calculation with all the electrons."}, "notes": ["Sites are numbered by element in the order of the structure's list, and are given only where an element's atoms differ by 0.05 e or more.", "A Bader charge is not an oxidation state: in a salt it's usually smaller, and in an alloy it also counts how the atoms share the space.", "Our own script averages the atoms' charges, and gives any maximum of the density on a bond between two like atoms of a non-metal or metalloid to those atoms.", "Electrons between the atoms, as in an electride, count as an atom's unless the density has a maximum there.", "The values leave out spin–orbit coupling.", "The remaining notes are on the crystal's structure and ground state.", "r²SCAN puts the magnetic metals Cr, Fe and Co too low in energy beside many of their compounds, so one that has been made can seem unstable, most of all where that element is among its competing phases.", "r²SCAN can give a metal moments that are too large, or that the real one lacks, and can choose the wrong order."], "caution": "The crystal's structure or ground state is in some doubt; see the notes after the results.", "values": {"mean_charges_e": {"Sc": 1.57, "Hf": 1.65, "Co": -0.61, "Si": -0.61}, "charges_of_unlike_sites_e": {"Si1": -0.95, "Si2": -0.26}, "mean_basin_volumes_Å3": {"Sc": 10.7, "Hf": 12.5, "Co": 13.2, "Si": 15.8}}, "structure": {"cell": {"a": 3.776, "b": 6.427, "c": 12.529}, "sites": [["Sc", "2a", 0, 0, 0], ["Hf", "4j", 0.5, 0, 0.372], ["Co", "8l", 0, 0.3023, 0.3245], ["Si", "4h", 0, 0.1911, 0.5], ["Si", "4i", 0, 0, 0.2175]], "relaxed_in": "r²SCAN", "starting_structure": "a calculated one from the Open Quantum Materials Database"}, "ground_state": {"method": "r²SCAN", "program": "our DFT code", "energy_above_hull_meV_per_atom": 25, "magnetic_order": "ferromagnetic", "kind_of_order_is_decided_in_this_method": false}, "notes_on_the_results": {"notes": ["The remaining notes are on the crystal's structure and ground state.", "The magnetic order is undecided, since the lowest states are too close to rank with confidence."]}, "run_times": {"this_property": ["Our DFT code, r²SCAN single point with Bader charges (11 atoms, 768 k-points, spin-polarised): 52 s on 16 vCPUs (AMD EPYC)."]}}